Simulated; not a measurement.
{"material": "monolayer InSe on PdBi₂", "family": "contacts to monolayer semiconductors", "design": {"channel": "InSe", "contact": "PdBi2", "face": null}, "system": "monolayer InSe on PdBi₂", "channel": "InSe", "contact": "PdBi₂", "contact_structure": "β", "contact_face": "(001)", "method": "One unstrained sheet on a slab of the contact, relaxed in r²SCAN+rVV10 by our DFT code, with 0.1 eV of Gaussian smearing, from a structure that the learned potential PET-MAD had chosen and relaxed. The free sheet's HSE06 band edges, with spin–orbit shifts from r²SCAN in VASP, are placed by the electrostatic potential at the sheet's innermost atoms. The values are the cells' weighted mean.", "check_against_measurements": {"summary": "Against published spectra of 18 monolayers on clean conductors (such as those of Bruix et al.), hole barriers were 0.20 eV off (root mean square, and 0.64 at worst), and the change from one channel to another 0.13 eV off, while three monolayer transistors' electron barriers (Xing et al. and Liu et al.) were 0.16 to 0.63 eV under the calculated ones. The change from one contact to another is much less sure: in those spectra it was 0.23 eV off, no better than predicting no change (0.20), and in devices, mostly of thicker flakes that were calculated as one sheet, it was 0.34 eV off against 0.42, a gain that rests on one laboratory's series, with only 5 of 14 large calculated changes measured at half their size or more. One more measured contact gave no result, as its relaxation didn't settle. A later comparison, with one spectrum each of MoSSe, WSSe, PtTe₂, phosphorene, arsenene and PbI₂ (such as that of Sakano et al.), was worse: their hole barriers were 0.38 eV off (0.73 for phosphorene), and a change of channel 0.41 eV, against 0.73 for predicting none. Beyond those, only the dichalcogenides of Mo and W, PtSe₂, InSe and GaSe were compared. The other properties, the metallic compounds and most of the other contacts weren't.", "properties": {"electron barrier": {"bar": "missed, with an error of 0.23 eV in a change of contact in spectra, against 0.20 for predicting no change, though it met the bar in devices and, over all the spectra, for a change of channel", "least_change_taken_as_resolved": "0.45 eV"}, "hole barrier": {"bar": "missed, with an error of 0.23 eV in a change of contact in spectra, against 0.20 for predicting no change, though it met the bar in devices and, over all the spectra, for a change of channel", "least_change_taken_as_resolved": "0.45 eV"}}, "failed": {"a barrier's change between two contacts, against spectra": "an error in a change of 0.23 eV, against a bar of 0.40 and 0.20 for predicting no change, though it beat that against devices"}}, "limits": "This is an ideal, clean and static contact to an undoped sheet, unlike a metal that is evaporated straight onto one. The free sheet's edges are moved rigidly, which leaves out the contact's screening of the gap and the mixing of their states. Barriers read from transistors can be far lower. Only pure Fe, Co and Ni have spin, and no charge density wave is looked for, though a contact's free top layer can relax into one. The sheet can shift one thin slab's work function by up to about 0.3 eV.", "definitions": "The electron barrier is the sheet's conduction edge less the Fermi level, and the hole barrier the Fermi level less its valence edge. The spacing is between the two facing planes of atoms. The work of separation parts the two without letting either relax.", "free_sheet": {"structure": "GaSe type", "lattice_A": [4.007, 4.007], "ionisation_energy_eV": 6.473, "electron_affinity_eV": 4.061}, "values": {"electron_barrier_eV": 0.099, "hole_barrier_eV": 2.313, "work_function_of_slab_underside_eV": 3.827, "vacuum_level_change_on_adding_sheet_eV": 0.385, "rigid_work_of_separation_J_per_m2": 0.323, "spacing_between_outer_planes_A": 3.33}, "cells": [{"contact_thickness": "2 layers", "contact_strains": [0.0422, -0.0364], "area_A2": 125.15, "weight": 1, "values": {"electron_barrier_eV": 0.099, "hole_barrier_eV": 2.313, "work_function_of_slab_underside_eV": 3.827, "vacuum_level_change_on_adding_sheet_eV": 0.385, "rigid_work_of_separation_J_per_m2": 0.323, "spacing_between_outer_planes_A": 3.33}, "largest_force_eV_per_A": 0.03, "structure_from_learned_potential": {"cell_A": [[-2.004, 10.411, 0.0], [-12.021, 0.0, 0.0], [0.0, 0.0, 32.714]], "symbols": ["In", "In", "Se", "Se", "In", "In", "Se", "Se", "In", "In", "Se", "Se", "In", "In", "Se", "Se", "In", "In", "Se", "Se", "In", "In", "Se", "Se", "In", "In", "Se", "Se", "In", "In", "Se", "Se", "In", "In", "Se", "Se", "Bi", "Bi", "Bi", "Bi", "Bi", "Bi", "Bi", "Bi", "Bi", "Bi", "Bi", "Pd", "Pd", "Pd", "Pd", "Pd", "Pd", "Pd", "Pd", "Pd", "Pd", "Pd", "Bi", "Bi", "Bi", "Bi", "Bi", "Bi", "Bi", "Bi", "Bi", "Bi", "Bi", "Bi", "Bi", "Bi", "Bi", "Bi", "Bi", "Bi", "Bi", "Bi", "Bi", "Bi", "Pd", "Pd", "Pd", "Pd", "Pd", "Pd", "Pd", "Pd", "Pd", "Pd", "Pd", "Bi", "Bi", "Bi", "Bi", "Bi", "Bi", "Bi", "Bi", "Bi", "Bi", "Bi"], "positions_A": [[-10.913, -0.428, 24.432], [-10.939, -0.45, 21.622], [-10.92, 1.888, 25.706], [-10.944, 1.867, 20.303], [-12.923, 3.045, 24.427], [-12.944, 3.025, 21.617], [-12.922, 5.359, 25.704], [-12.946, 5.334, 20.289], [-14.928, 6.515, 24.428], [-14.946, 6.484, 21.62], [-14.928, 8.83, 25.702], [-14.942, 8.799, 20.307], [-6.913, -0.425, 24.425], [-6.928, -0.449, 21.614], [-6.909, 1.888, 25.703], [-6.932, 1.862, 20.292], [-8.915, 3.048, 24.431], [-8.935, 3.014, 21.622], [-8.916, 5.361, 25.71], [-8.932, 5.331, 20.312], [-10.918, 6.519, 24.428], [-10.946, 6.488, 21.616], [-10.915, 8.829, 25.714], [-10.94, 8.809, 20.304], [-2.905, -0.421, 24.425], [-2.931, -0.456, 21.614], [-2.904, 1.888, 25.709], [-2.922, 1.862, 20.301], [-4.904, 3.044, 24.424], [-4.93, 3.02, 21.611], [-4.906, 5.354, 25.709], [-4.933, 5.34, 20.3], [-6.908, 6.513, 24.431], [-6.931, 6.498, 21.622], [-6.911, 8.83, 25.703], [-6.936, 8.805, 20.287], [-4.87, 8.521, 17.17], [-3.217, 5.738, 17.055], [-1.645, 2.872, 17.049], [-0.024, 0.09, 17.145], [-9.439, 9.488, 17.037], [-7.866, 6.632, 17.072], [-6.21, 3.855, 17.144], [-4.587, 0.93, 17.195], [-12.393, 7.615, 17.186], [-10.759, 4.702, 17.213], [-9.051, 1.893, 17.145], [-7.059, 9.027, 15.416], [-5.539, 6.202, 15.421], [-4.01, 3.175, 15.432], [-2.372, 0.39, 15.434], [-11.816, 9.911, 15.439], [-10.218, 6.94, 15.435], [-8.549, 4.191, 15.428], [-6.745, 1.584, 15.416], [-2.558, 8.217, 15.43], [-0.871, 5.321, 15.414], [-11.278, 2.425, 15.423], [-4.86, 8.527, 13.635], [-3.22, 5.726, 13.742], [-1.652, 2.867, 13.749], [-0.017, 0.085, 13.675], [-9.447, 9.487, 13.763], [-7.87, 6.638, 13.731], [-6.195, 3.862, 13.661], [-4.565, 0.945, 13.606], [-12.374, 7.629, 13.624], [-10.743, 4.718, 13.59], [-9.053, 1.896, 13.658], [-2.641, 8.045, 10.468], [-1.002, 5.205, 10.468], [-11.384, 2.366, 10.468], [-11.748, 9.938, 10.468], [-7.195, 8.991, 10.468], [-5.555, 6.152, 10.468], [-3.916, 3.312, 10.468], [-2.277, 0.473, 10.468], [-10.109, 7.098, 10.468], [-8.47, 4.259, 10.468], [-6.83, 1.42, 10.468], [-4.918, 8.518, 8.722], [-3.279, 5.679, 8.722], [-1.639, 2.839, 8.722], [0.0, 0.0, 8.722], [-9.471, 9.464, 8.722], [-7.832, 6.625, 8.722], [-6.193, 3.786, 8.722], [-4.554, 0.946, 8.722], [-12.386, 7.572, 8.722], [-10.746, 4.732, 8.722], [-9.107, 1.893, 8.722], [-2.641, 8.045, 7.0], [-1.002, 5.205, 7.0], [-11.384, 2.366, 7.0], [-11.748, 9.938, 7.0], [-7.195, 8.991, 7.0], [-5.555, 6.152, 7.0], [-3.916, 3.312, 7.0], [-2.277, 0.473, 7.0], [-10.109, 7.098, 7.0], [-8.47, 4.259, 7.0], [-6.83, 1.42, 7.0]]}, "structure_after_dft": {"cell_A": [[-2.004, 10.411, 0.0], [-12.021, 0.0, 0.0], [0.0, 0.0, 32.714]], "symbols": ["In", "In", "Se", "Se", "In", "In", "Se", "Se", "In", "In", "Se", "Se", "In", "In", "Se", "Se", "In", "In", "Se", "Se", "In", "In", "Se", "Se", "In", "In", "Se", "Se", "In", "In", "Se", "Se", "In", "In", "Se", "Se", "Bi", "Bi", "Bi", "Bi", "Bi", "Bi", "Bi", "Bi", "Bi", "Bi", "Bi", "Pd", "Pd", "Pd", "Pd", "Pd", "Pd", "Pd", "Pd", "Pd", "Pd", "Pd", "Bi", "Bi", "Bi", "Bi", "Bi", "Bi", "Bi", "Bi", "Bi", "Bi", "Bi", "Bi", "Bi", "Bi", "Bi", "Bi", "Bi", "Bi", "Bi", "Bi", "Bi", "Bi", "Pd", "Pd", "Pd", "Pd", "Pd", "Pd", "Pd", "Pd", "Pd", "Pd", "Pd", "Bi", "Bi", "Bi", "Bi", "Bi", "Bi", "Bi", "Bi", "Bi", "Bi", "Bi"], "positions_A": [[-10.968, -0.451, 24.459], [-10.982, -0.456, 21.67], [-10.963, 1.861, 25.733], [-10.978, 1.856, 20.372], [-12.965, 3.02, 24.46], [-12.974, 3.019, 21.67], [-12.967, 5.33, 25.739], [-12.98, 5.321, 20.354], [-14.967, 6.483, 24.458], [-14.975, 6.474, 21.666], [-14.973, 8.798, 25.729], [-14.977, 8.786, 20.371], [-6.95, -0.454, 24.458], [-6.956, -0.458, 21.667], [-6.955, 1.858, 25.734], [-6.965, 1.847, 20.357], [-8.957, 3.01, 24.456], [-8.966, 2.998, 21.664], [-8.96, 5.327, 25.722], [-8.967, 5.318, 20.381], [-10.968, 6.481, 24.454], [-10.983, 6.47, 21.662], [-10.963, 8.798, 25.72], [-10.974, 8.797, 20.392], [-2.951, -0.461, 24.451], [-2.965, -0.475, 21.658], [-2.951, 1.856, 25.719], [-2.956, 1.851, 20.387], [-4.958, 3.015, 24.452], [-4.973, 3.007, 21.661], [-4.954, 5.328, 25.725], [-4.966, 5.327, 20.377], [-6.956, 6.491, 24.457], [-6.967, 6.49, 21.666], [-6.954, 8.8, 25.736], [-6.971, 8.793, 20.352], [-4.89, 8.568, 17.03], [-3.231, 5.744, 17.032], [-1.592, 2.916, 17.044], [0.026, 0.058, 17.054], [-9.445, 9.483, 17.025], [-7.814, 6.644, 17.029], [-6.183, 3.811, 17.033], [-4.551, 0.963, 17.038], [-12.367, 7.604, 17.054], [-10.744, 4.731, 17.069], [-9.084, 1.904, 17.049], [-7.175, 8.993, 15.288], [-5.527, 6.18, 15.297], [-3.888, 3.337, 15.305], [-2.24, 0.551, 15.303], [-11.746, 9.953, 15.294], [-10.117, 7.048, 15.291], [-8.482, 4.273, 15.296], [-6.818, 1.455, 15.292], [-2.591, 8.126, 15.293], [-0.947, 5.275, 15.285], [-11.353, 2.386, 15.289], [-4.884, 8.568, 13.564], [-3.248, 5.733, 13.561], [-1.613, 2.899, 13.55], [0.022, 0.053, 13.54], [-9.458, 9.471, 13.56], [-7.815, 6.638, 13.558], [-6.171, 3.812, 13.567], [-4.534, 0.974, 13.565], [-12.357, 7.611, 13.536], [-10.728, 4.739, 13.522], [-9.083, 1.906, 13.541], [-2.641, 8.045, 10.555], [-1.002, 5.205, 10.555], [-11.384, 2.366, 10.555], [-11.748, 9.938, 10.555], [-7.195, 8.991, 10.555], [-5.555, 6.152, 10.555], [-3.916, 3.312, 10.555], [-2.277, 0.473, 10.555], [-10.109, 7.098, 10.555], [-8.47, 4.259, 10.555], [-6.83, 1.42, 10.555], [-4.918, 8.518, 8.811], [-3.279, 5.679, 8.811], [-1.639, 2.839, 8.811], [0.0, 0.0, 8.811], [-9.471, 9.464, 8.811], [-7.832, 6.625, 8.811], [-6.193, 3.786, 8.811], [-4.554, 0.946, 8.811], [-12.386, 7.572, 8.811], [-10.746, 4.732, 8.811], [-9.107, 1.893, 8.811], [-2.641, 8.045, 7.061], [-1.002, 5.205, 7.061], [-11.384, 2.366, 7.061], [-11.748, 9.938, 7.061], [-7.195, 8.991, 7.061], [-5.555, 6.152, 7.061], [-3.916, 3.312, 7.061], [-2.277, 0.473, 7.061], [-10.109, 7.098, 7.061], [-8.47, 4.259, 7.061], [-6.83, 1.42, 7.061]]}}], "notes_on_the_results": {"notes": ["the contact's top layer has distorted, by up to 0.09 Å, as in a charge density wave that fits this cell or by the sheet's pull, while the slab's bottom was held flat, so the barriers and the step in the vacuum level include any change that this makes in the contact", "in the slab's own method the sheet's conduction edge lies at −0.05 eV from the Fermi level, so with 0.1 eV of smearing electrons enter that band and hold the Fermi level there; the electron barrier uses HSE06's edge with its spin–orbit shift, which lies at +0.15 eV from that one"]}, "run_times": ["starting structure from the learned potential PET-MAD (102 atoms): 78 s on 16 vCPUs (AMD EPYC).", "r²SCAN+rVV10 relaxation in our DFT code (102 atoms): 746 s on 60 vCPUs (AMD EPYC).", "r²SCAN+rVV10 single point in our DFT code (102 atoms): 192 s on 60 vCPUs (AMD EPYC).", "r²SCAN+rVV10 single points on the whole and its two parts in our DFT code (102 atoms): 191 s on 60 vCPUs (AMD EPYC)."]}